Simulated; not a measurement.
{"formula": "Ba3MgSb2O9", "space_group": "P6_3/mmc", "property": "point defect", "of": {"defect": "K on Ba's site", "site": ["Ba", "4f", "1/3", "2/3", 0.0891]}, "method": {"name": "HSE06 supercell at one k-point, with the atoms held where r²SCAN left them after a search in PBEsol, and corrected for its size", "program": "VASP 6.6.1, with our DFT code for the band gap and the permittivities, and pydefect 0.10.1 for the correction", "known_error": "Only two deep acceptors' levels were checked, which were 0.06 and 0.13 eV deeper than measured; it binds localised holes less deeply than our study in r²SCAN, by up to 2 eV in the widest gaps."}, "notes": ["Only the nearest neighbours are listed, so longer bonds may be left out.", "The remaining notes are on the crystal's structure and ground state.", "The gap in r²SCAN is typically 20 to 30% too narrow, by our tests."], "caution": "Some of these results are doubtful; see the notes after them.", "structure": {"cell": {"a": 5.859, "c": 14.459}, "sites": [["Ba", "2b", 0, 0, 0.25], ["Ba", "4f", "1/3", "2/3", 0.0891], ["Mg", "2a", 0, 0, 0], ["Sb", "4f", "1/3", "2/3", 0.6512], ["O", "6h", 0.5185, 0.037, 0.25], ["O", "12k", 0.1692, 0.3384, 0.5837]], "relaxed_in": "r²SCAN", "starting_structure": "a measured one from the Crystallography Open Database"}, "values": {"host_band_gap_eV": 4.82, "stable_charges": [0, -1], "further_charges_may_be_stable": true, "transition_levels": [{"charges": "0/-1", "above_valence_band_eV": null, "below_conduction_band_eV": null}]}, "ground_state": {"method": "r²SCAN", "program": "our DFT code", "energy_above_hull_meV_per_atom": 0, "magnetic_order": "none"}, "notes_on_the_results": {"notes": ["Charges from +1 to −1 were calculated, in a supercell of 90 atoms whose images lie 10.1 Å apart. There, at one mean-value k-point, away from Γ, VASP relaxed ten defect structures with PBEsol, and then, with r²SCAN, the best at each charge that the defect held. A relaxation stops, often at its first step in the second functional, once it is predicted to gain under 4 meV more in the first or 8 meV in the second, and that gain is counted. One that runs out of steps may have up to 50 meV left. The size correction (after Kumagai and Oba) uses a static permittivity of 16 to 20 by axis. Of two sites it is on the one that is lowest at a charge of −1, by 0.09 eV in PBEsol. Its other charges were started only there, and on another site its levels may differ.", "VASP then ran HSE06 on two of the defect's structures and on the perfect cell, with the atoms held. Those are the states that were stable in r²SCAN or might become so, and the hybrid hasn't tested any other charge. The valence-band top is the perfect cell's highest level, moved by r²SCAN's step from its k-point to the true top, and the gap of 4.8 eV is HSE06's by our DFT code. These values leave out spin–orbit coupling, which hardly changes the ground state's gap.", "As the Fermi level rises through the gap, the defect's charge goes from 0 to −1. (0/−1) isn't settled: at a charge of 0, the study in r²SCAN, with self-interaction taken out, traps its hole, and the hybrid binds it less than that study does, and by under 0.6 eV if at all, on a structure from that study. It isn't known whether the defect can turn positive.", "Counting from the valence-band top, the study from r²SCAN's energies, in the same gap, has (0/−1) at 0.78 eV. That study's energy at a charge of 0 isn't plain r²SCAN's, whose self-interaction tends to spread a carrier. The trapped hole's energy is taken from its orbital, as calculated in the same structure without that carrier.", "At a charge of −1, it has 12 O at 2.99 to 3.10 Å, 4 Sb at 3.48 Å and 3 Mg at 3.61 Å, where Ba had 12 O at 2.93 to 3.00 Å, 4 Sb at 3.47 to 3.50 Å and 3 Mg at 3.62 Å.", "With self-interaction taken out, the study in r²SCAN traps a hole 0.78 eV from the valence-band top, at a charge of 0. Methods can differ by half an eV or more on such a carrier, even on one structure.", "These further numbers aren't settled. A state at a charge of 0 isn't counted, since a carrier is bound less than in r²SCAN with its self-interaction taken out. If it is counted, then by HSE06's own states, at 0 and −1, (0/−1) lies 0.30 eV above the valence-band top.", "No starting structure put a second hole into the first one's distortion, so a state with two may lie lower than any here, which would deepen its level or add one.", "HSE06 often makes so wide a gap too narrow, by a few tenths of an eV or, in the widest, by over 2 eV, so levels may lie further from one edge or both than is given, and one just inside the true gap may be missed."]}, "run_times": {"this_property": ["Our DFT code, HSE06 single point with band energies (30 atoms, 32 k-points, bands at 1 k-point): 1.9 min on 16 vCPUs (AMD EPYC).", "Our DFT code, r²SCAN single point with band energies (30 atoms, 50 k-points, bands at 4 k-points): 24 s on 4 vCPUs (AMD EPYC).", "Our DFT code, r²SCAN DFPT Γ-point phonons, permittivity and Born charges with their ground state (30 atoms, 32 k-points, further k-points of its own for the field's response): 2.5 min on 16 vCPUs (Intel Xeon).", "pydefect, finite-size charge corrections, 17 runs: 2 to 7 s each on 4 vCPUs, summing to 56 s.", "Its runs, timed or not, include those on the perfect crystal, and the semilocal search for the defect's structures."]}}